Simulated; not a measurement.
{"formula": "Ca3WO6", "space_group": "P2_1/c", "property": "point defect", "of": {"defect": "interstitial W"}, "method": {"name": "r²SCAN supercell at one k-point, searched from several starting structures in PBEsol, corrected for its size, and set against HSE06's band edges", "program": "VASP 6.6.1, with our DFT code for the band edges and the permittivity, and pydefect 0.10.1 for the correction"}, "notes": ["Charges from +6 to +2 were calculated, in a supercell of 80 atoms whose images lie 11.1 Å apart. There, at one mean-value k-point, away from Γ, VASP relaxed 48 defect structures with PBEsol, and then, with r²SCAN, the best at each charge that the defect held. A relaxation stops, often at its first step in the second functional, once it is predicted to gain under 4 meV more in the first or 8 meV in the second, and that gain is counted. One that runs out of steps may have up to 50 meV left. The size correction (after Kumagai and Oba) uses a static permittivity of 19 to 33 by axis.", "The band edges are HSE06's, by our DFT code, 4.7 eV apart. Aligned by the mean electrostatic potential, HSE06's valence-band top lies 0.73 eV below r²SCAN's, and its conduction-band bottom 0.42 eV above r²SCAN's, whose gap is 3.53 eV with the supercell's settings. These values leave out spin–orbit coupling, which narrows the ground state's gap by 0.07 eV. Unless it is said below, a deep level stays put while those edges move, so its depth changes by that edge's shift.", "Each charge's spin was chosen at a k-point that splits degenerate levels, and in PBEsol unless another came close there, so a higher one may be the true one. Only its likeliest places were calculated, so a lower one may have been missed. Only the nearest neighbours are listed, so longer bonds may be left out.", "The remaining notes are on the crystal's structure and ground state.", "A real form can lie above another if it is made at high pressure or temperature. DFT can also misrank two forms, as r²SCAN puts rutile above anatase, and hcp Co above bcc.", "In a wide-gap oxide of Ti, V, Nb, Ta, Mo or W, the gap in r²SCAN is typically 0 to 15% below the measured edge of absorption, by our tests."], "caution": "Some of these results are doubtful; see the notes after them.", "structure": {"cell": {"a": 5.527, "b": 5.814, "c": 9.693, "beta": 124.47}, "sites": [["Ca", "2a", 0, 0, 0], ["Ca", "4e", 0.2265, 0.0586, 0.7431], ["W", "2d", 0.5, 0, 0.5], ["O", "4e", 0.1658, 0.1755, 0.4496], ["O", "4e", 0.2609, 0.7251, 0.4279], ["O", "4e", 0.3912, 0.0545, 0.2753]], "relaxed_in": "r²SCAN", "starting_structure": "a measured one from the Crystallography Open Database"}, "values": {"stable_charges": null, "transition_levels": null, "formation_energy_with_fermi_level_at_valence_band_top_eV": null, "formation_energy_with_fermi_level_in_mid_gap_eV": null}, "ground_state": {"method": "r²SCAN", "program": "our DFT code", "energy_above_hull_meV_per_atom": 8, "magnetic_order": "none"}, "notes_on_the_results": {"notes": ["The defect's levels aren't settled, since at a charge of +6 and +4 the whole cell rearranged. Started from the same rearrangement, the perfect supercell gains nothing that matters in PBEsol, so the rearrangement is the defect's own, and reaches too far for this cell.", "The study goes on without counting those runs of the defect, so none of the numbers below is settled. As the Fermi level rises through the gap, the defect's charge goes from +6 to +5, then +4, then +2, then +1, then 0. (+6/+5) lies 1.87 eV above the valence-band top and 2.81 eV below the conduction-band bottom. (+5/+4) lies 2.82 eV above the valence-band top and 1.86 eV below the conduction-band bottom. (+4/+2) lies 3.42 eV above the valence-band top and 1.26 eV below the conduction-band bottom. It takes more than one electron at once (negative U), and there the charge +3 lies 0.15 eV higher. (+2/+1) isn't settled: at a charge of +1, its electron might trap itself in so polar a crystal, and no distortion that would trap it was calculated. (+1/0) isn't settled: at a charge of +1, its electron might trap itself in so polar a crystal, and no distortion that would trap it was calculated. It isn't known whether the defect can turn negative.", "At a charge of +4, it has 5 O at 1.83 to 2.23 Å, and one O atom has moved 0.8 Å towards it. At a charge of +5, with one unpaired electron and 76% of the atoms' spin on one W, it has 5 O at 1.82 to 2.11 Å, and one Ca atom has moved 1.3 Å away from it. At a charge of +2, it has 5 O at 1.79 to 2.17 Å, and one O atom has moved 0.9 Å towards it. At a charge of +6, it has 5 O at 1.80 to 2.05 Å, and one Ca atom has moved 1.3 Å away from it.", "Formation energy, not settled: 1.00 eV with the Fermi level in mid-gap (−12.57 eV at the valence-band top and 8.16 eV or less at the conduction-band bottom), under the conditions of growth that favour the defect most, with a chemical potential, counted from the element at 0 K, of 0.00 eV for W, in equilibrium with elemental W. Under the conditions that favour it least, it costs 7.98 eV more. Where the energy is below zero, the defect would form until it had moved the Fermi level.", "At a charge of +6 the defect can capture an electron from the conduction-band bottom, which frees 2.81 eV. Its luminescence isn't settled, since its levels aren't, so these numbers are only for information. The atoms then move, by 3.1 amu^½ Å in mass-weighted distance, and give 1.41 eV to phonons, so the emission peaks at 1.40 eV. Of that relaxation, 0.59 eV is the correction for the cell's size, mostly for the ions' polarisation beyond it. The motion and its forces are only those within the cell. By the forces that set off that motion, the phonons' mean energy is 65 meV, and so the Huang–Rhys factor is 22. That makes the band 0.72 eV wide at half its height in the cold, and 0.77 eV at 300 K. The two states' parabolas cross 0.34 eV up, which is the classical barrier to capture without light. Any error in HSE06's gap passes into these energies.", "At a charge of +6 and +4 at least one starting structure didn't settle, or rearranged the whole cell, and is left out. Where W has a partly filled d or f shell, its levels are less sure, since r²SCAN misplaces such a shell. At a charge of +6 the correction for the cell's size is 4.0 eV. It takes the charge as a point, and hasn't been tested here at so high a charge, so what rests on that state is less sure than usual.", "These further numbers aren't settled. States at a charge of +6 and +4 aren't counted, since the whole cell rearranged. If they are counted, then by r²SCAN's own states, at +6, +5, +4, +3 and +2, (+6/+5) lies 2.11 eV below the conduction-band bottom, (+5/+4) lies 2.00 eV below the conduction-band bottom and (+4/+2) lies 1.19 eV below the conduction-band bottom. The formation energy in mid-gap is then 0.76 eV, under the conditions of growth that favour the defect most. With a calculated band mass of 1.2 free-electron masses, a hydrogen-like model would bind the electron at a charge of +1 by roughly 0.12 eV.", "The remaining notes are on the crystal's structure and ground state.", "The crystal lies 8 meV per atom above another structure of this formula, one from the Materials Project in space group R-3."], "on_the_method": {"known_error": "This sort of defect wasn't checked systematically, but donors' levels deeper than 0.1 eV were 0.4 eV from measured ones on average, and anion vacancies' 0.6 eV; formation energies were 0.5 eV off for Schottky and Frenkel pairs, nearly all in halides, and a like calculation of neutral oxygen vacancies was 0.8 eV off."}}, "run_times": {"this_property": ["Our DFT code, r²SCAN single point (20 atoms, 36 k-points): 11 s on 4 vCPUs (Intel Xeon Platinum 8488C).", "Our DFT code, HSE06 single point with band energies (20 atoms, 24 k-points, bands at 6 k-points): 92 s on 16 vCPUs (Intel Xeon).", "Our DFT code, r²SCAN single point with band energies (20 atoms, 72 k-points, bands at 4 k-points): 17 s on 4 vCPUs (Intel Xeon).", "Our DFT code, r²SCAN DFPT Γ-point phonons, permittivity and Born charges with their ground state (20 atoms, 36 k-points, further k-points of its own for the field's response): 55 s on 16 vCPUs (AMD EPYC).", "pydefect, finite-size charge corrections, 58 runs: 1 to 3 s each on 4 vCPUs, summing to 2.0 min.", "Its runs, timed or not, include those on the perfect crystal, and any on an element, but not those behind its hull of competing phases."]}}